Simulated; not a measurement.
{"formula": "Rb3Tl2NpSe6", "space_group": "C2/m", "property": "magnetic ground state among collinear orders", "method": {"name": "r²SCAN+rVV10", "program": "dft", "known_error": "On compounds of Ce, Yb and the actinides in our tests, it told rightly whether a magnet has a net moment or is an antiferromagnet in 29 of 41, and gave moments to 30 of 43 that have no magnetic order."}, "notes": ["The moments are spins alone, and a site's is that within a sphere whose radius is about 0.4 of its atom's shortest bond.", "The values with spin–orbit coupling rest on a further run, with no atom moved and the spins started along c. All the others leave it out. A small change in an actinide's spin doesn't show that the coupling matters little.", "The polarisation is averaged over about 0.1 eV.", "A partly filled 5f shell has several states in r²SCAN, and a calculation can end in one that is up to 0.1 eV per atom above the lowest, with another gap and another ranking of the magnetic orders.", "The moments on neptunium are the spins alone, without the orbital moment, which opposes the spin and is usually as large or larger. The real moments on neptunium, and their order, may be quite different, or they may vanish.", "r²SCAN puts the filled 5f levels of neptunium too high and the empty ones too low, which can close a gap, and then makes its magnetic order and spin polarisation unreliable.", "r²SCAN+rVV10 can give a metal moments that are too large, or that the real one lacks, and can choose the wrong order."], "caution": "Some of these results are doubtful; see the notes after them.", "values": {"magnetic_order": "ferromagnetic", "kind_of_order_is_decided_in_this_method": false, "net_moment_μB_per_formula_unit": 3.3, "magnetisation_T": 0.1, "site_moments_μB": {"Tl": 0.04, "Np": 3.08}, "spin_polarisation_at_fermi_level_percent": 10, "with_spin_orbit": {"sizes_of_spin_moments_μB": {"Np": 2.89}, "net_spin_moment_μB_per_formula_unit": 3.0}, "without_it_on_the_same_k_points": {"sizes_of_spin_moments_μB": {"Np": 3.07}, "net_spin_moment_μB_per_formula_unit": 3.15}, "list_of_orders_from_another_structure_or_filling": [{"order": "spins opposed in 2/3 of the Np–Np pairs at 7.37 Å and all at 8.27 Å", "energy_meV_per_magnetic_atom": -151}, {"order": "spins opposed in none of the Np–Np pairs at 7.37 Å and all at 8.27 Å", "energy_meV_per_magnetic_atom": -147}, {"order": "spins opposed in 2/3 of the Np–Np pairs at 7.37 Å and none at 8.27 Å", "energy_meV_per_magnetic_atom": -145}, {"order": "parallel spins", "energy_meV_per_magnetic_atom": 0}]}, "structure": {"cell": {"a": 7.366, "b": 12.77, "c": 8.27, "beta": 107.05}, "sites": [["Rb", "2a", 0, 0, 0], ["Rb", "4g", 0, 0.3262, 0], ["Tl", "4h", 0, 0.165, 0.5], ["Np", "2d", 0, 0.5, 0.5], ["Se", "4i", 0.2489, 0, 0.7036], ["Se", "8j", 0.2268, 0.3397, 0.6988]], "relaxed_in": "r²SCAN+rVV10", "starting_structure": "a calculated one from the Alexandria database"}, "ground_state": {"method": "r²SCAN+rVV10", "program": "dft", "energy_above_hull_meV_per_atom": 79}, "notes_on_the_results": {"notes": ["Opposed spins lay about as low or lower in the rougher runs, and that order may not have been relaxed in the structure by which parallel spins then gained, so the kind of order isn't decided.", "By their coarse meshes of k-points, the list's energies can be several meV off.", "This is the lowest state found from ten collinear starts. The list's distances and energies, per Np, are from rougher runs with fewer k-points, on the structure to which parallel spins first relaxed. With the two compared states relaxed and with the full k-points, the best other state lies 4.6 meV per Np higher. The list leaves out further states, from +1.4 up.", "Parallel spins gain 143 meV per Np in another structure, to which an opposed order led, and the comparison allows for that. Much of that gain may come from another filling of the f orbitals, and not from the atoms' moves.", "The list is from before parallel spins gained 143 meV per Np, so its differences hold much of that gain, and aren't couplings of the spins."]}}